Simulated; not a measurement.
{"material": "A free film of tetragonal (P4₂/nmc) Hf0.5Zr0.5O2 with (101) faces, 5 layers of cations thick, at its crystal's own lattice, with 2 × (H2O taken up) on each face of the cell", "series": ["A free film of tetragonal (P4₂/nmc) Hf0.5Zr0.5O2 with (101) faces, 5 layers of cations thick, at its crystal's own lattice, with both faces ended alike. What changes is the ending.", "A free film of a compound in the phase tetragonal (P4₂/nmc) with (101) faces, 5 layers of cations thick, at its crystal's own lattice, with 2 × (H2O taken up) on each face of the cell. What changes is the compound.", "A free film of Hf0.5Zr0.5O2 with faces that come from the fluorite cube's {111}, 5 layers of cations thick, at its crystal's own lattice, with 2 × (H2O taken up) on each face of the cell. What changes is the phase and its face.", "A free film of tetragonal (P4₂/nmc) Hf0.5Zr0.5O2 with (101) faces, 5 layers of cations thick, at its crystal's own lattice, with n × (H2O taken up) on each face of the cell. What changes is the number n.", "A free film of tetragonal (P4₂/nmc) Hf0.5Zr0.5O2 with (101) faces, at its crystal's own lattice, with 2 × (H2O taken up) on each face of the cell. What changes is the thickness."], "method": "Plane-wave PAW DFT in VASP 6.6.1, with static nuclei and a 600 eV cutoff, on a neutral periodic film of Hf10Zr10O44H8 with 14 Å of vacuum and a dipole correction. It was cut from the crystal's r²SCAN+rVV10 structure (indexed on a cell of 3.580, 3.580 and 5.181 Å at 90.0°, 90.0° and 90.0°), with a face of 7.159 × 7.243 Å at 60.4°. Hf and Zr fill alternate planes, which cross the film. Energies are on a 1×2 k-mesh that is shifted off Γ. Levels are on a 2×2 one with Γ, which can miss a band's edge, and so are HSE06's energies, as differences from r²SCAN+rVV10's. One-shot HSE06 is HSE06's energy and levels on r²SCAN+rVV10's orbitals, without self-consistency. There is no vibrational energy, substrate or electrode. The learned potential PET-MAD, with an electrostatic term of ours, relaxed 1087 arrangements of a face on 1 cut of the crystal, with the inside held, and then 48 whole films. It also relaxed 16 starts made from the forms that like films take at another thickness or strain, in a smaller cell or in a like compound, or from its own with Hf and Zr exchanged. This film comes from such a start. With steps from PET-MAD, r²SCAN+rVV10 relaxed 7 structures, and this is the lowest that keeps the phase. The others ended +0.04, +0.06, +0.12, -0.14, +0.19 and +0.26 eV from it. No larger cell was searched, and no other phase unless this film or a like one fell into it. Every atom was free, with no symmetry. The other functionals' values are single points on that structure and on its crystal's. By our own marks, a film keeps its phase if at most a twentieth of its middle layers' bonds break, as few are new, and as vectors they lie within 0.3 Å of the crystal's on average, and keep 40% of the differences between their lengths. A bond that moves by over 1.2 Å counts as broken.", "known_errors": ["r²SCAN+rVV10's adsorption energies of water, with no vibrations, against 10 heats measured on oxides' powders: 39% off on average (our mark is 25%), and 10 are too large in size; the changes between them are 59% off (mark 50%), and 26 of 33 go the right way. This missed our marks.", "r²SCAN+rVV10's adsorption energies of water and ammonia, with no vibrations, against 6 from thermal desorption off single faces of TiO2 and MgO: 24% off on average (our mark is 25%), and 5 are too large in size; the changes between them are 40% off (mark 50%), and 6 of 6 go the right way. This met our marks.", "r²SCAN+rVV10's surface energies with water, against 7 measured on powders: 62% off on average (our mark is 25%), and 0 are too large in size; the changes between them are 92% off (mark 50%), and 13 of 17 go the right way. This missed our marks.", "The crystals' ionisation energies in HSE06, one-shot or self-consistent, against 9 from photoemission on oxides and GaN: 7% off on average (our mark is 10%), and 3 are too large in size; the changes between them are 71% off (mark 50%), and 24 of 27 go the right way. This missed our marks.", "A search with twice the effort, from another seed, found a lower form, by over 0.02 J/m², in 3 of 34 films with an ending or moved ions that keep their phase. The largest gain was 0.09 J/m², or 8% of their mean surface energy.", "The records give the forms so found, but a film with no such start may have missed as much.", "With hydrogen on the faces, the levels depend on which of several nearly tied arrangements is lowest. In 33 of our first 94 watered films with several forms, those within 0.1 eV of each other differed by over 0.5 eV in the vacuum's step, and by up to 1.9 eV, or 30% of an ionisation energy.", "In PBEsol, Quantum ESPRESSO's energies for each area differ from VASP's by 1.1% on average, in 82 of our bare films.", "On average over the 306 of our bare Hf0.5Zr0.5O2 films that had both, one-shot HSE06 differs from self-consistent HSE06 by 0.2% in the energy for each area, +0.05 eV (+0.6%) in the ionisation energy and +0.13 eV (+2.4%) in the gap."], "doubts": ["Some of these results are doubtful; see the notes after them."], "thickness_at_the_crystal's_density_nm": 1.47, "r²SCAN+rVV10_phase": "Of the 64 bonds that its middle has as cut, it has broken 0, and it has made 0 new. As vectors they lie 0.08 Å from the crystal's, and have 112% of the differences between their lengths. The coordination there is 6.4. So it keeps its phase. It is only metastable, as another film that was found lies 0.14 eV a cell (7 meV per cation) lower in r²SCAN+rVV10, at the same lattice. Of the 64 bonds that that one's middle has as cut, it has broken 8, and it has made 0 new. As vectors they lie 0.44 Å from the crystal's, and have 126% of the differences between their lengths. The coordination there is 6.5. So it has left its phase, as it was cut. Of the compound's crystals that we calculated, each turned and strained to fit, the nearest to its middle is polar orthorhombic (Pca2₁), with the atoms a root-mean-square 0.11 Å off, and the next is tetragonal (P4₂/nmc), at 0.33 Å.", "energies": {"about": "The film's energy over that of its crystal and the gases, for the area of its two faces, so it's their mean. The cell takes up 4 H2O, as free molecules at 0 K.", "surface_energy_J_per_m2": {"r²SCAN+rVV10": 0.429, "r²SCAN": 0.264, "PBEsol": 0.277, "LDA": 0.301, "one-shot HSE06": 0.272, "spread_as_percent_of_the_main_value": 38}, "the_compound's_usual_phase": "monoclinic (P2₁/c)", "the_film's_energy_over_that_phase's_crystal_and_the_gases_meV_per_cation": {"r²SCAN+rVV10": 215.5, "r²SCAN": 188.5, "PBEsol": 184.7, "LDA": 169.4, "one-shot HSE06": 202.5}, "its_own_crystal's_part_of_that_meV_per_cation": {"r²SCAN+rVV10": 94.9, "r²SCAN": 114.1, "PBEsol": 106.6, "LDA": 84.7, "one-shot HSE06": 125.9}, "coverage": "4.44 × (H2O taken up) per nm²", "energy_of_the_change_from_the_bare_film_eV": {"for": "each (H2O taken up)", "r²SCAN+rVV10": -1.518, "r²SCAN": -1.423, "PBEsol": -1.322, "LDA": -1.608, "one-shot HSE06": -1.277, "methods_agree_on_the_sign": "yes"}}, "r²SCAN+rVV10_stress": {"about": "The film's stress beyond its crystal's, as the mean of its two faces. It's positive where a face would shrink, and x is along the cell's first axis.", "surface_stress_N_per_m": {"xx": 2.79, "yy": 3.58, "xy": 0.26}}, "levels_eV": {"the_top's_vacuum_over_the_bottom's": {"r²SCAN+rVV10": 0.16, "r²SCAN": 0.16, "PBEsol": 0.16, "LDA": 0.15}, "about_the_edges": "Against the vacuum beside each face. The film's own edges are its last filled and first empty levels, wherever in the film they lie. The crystal's edges are those of the bulk, placed by the mean potential at the middle layers' cations, so they leave out surface states and confinement.", "the_film's_own_edges": {"r²SCAN+rVV10": {"top": {"ionisation_energy": 7.05, "electron_affinity": 2.19}, "bottom": {"ionisation_energy": 6.89, "electron_affinity": 2.03}, "gap": 4.86}, "one-shot HSE06": {"top": {"ionisation_energy": 7.86, "electron_affinity": 1.67}, "bottom": {"ionisation_energy": 7.71, "electron_affinity": 1.52}, "gap": 6.19}}, "the_crystal's_edges": {"r²SCAN+rVV10": {"top": {"ionisation_energy": 7.16, "electron_affinity": 2.34}, "bottom": {"ionisation_energy": 7.0, "electron_affinity": 2.18}, "gap": 4.82}, "one-shot HSE06": {"top": {"ionisation_energy": 7.86, "electron_affinity": 1.83}, "bottom": {"ionisation_energy": 7.71, "electron_affinity": 1.67}, "gap": 6.03}}, "change_in_the_crystal's_ionisation_energy_from_the_bare_film_as_the_faces'_mean": {"r²SCAN+rVV10": -0.56, "one-shot HSE06": -0.56, "methods_agree_on_the_sign": "yes"}}, "r²SCAN+rVV10_structure": {"about": "Coordinations are Hoppe's effective ones, with their weighted bond lengths. An anion's charge is Bader's, with its hydrogens'. A face's anions are those down to 1.2 Å under its outer layer of cations.", "space_group_within_0.05_A": "P1", "its_cut_leaves_two_like_faces": true, "the_crystal": {"coordination": 6.7, "bond_A": 2.15, "bader_charge_e": 2.68, "anions": ["8 O on 4 cations at 2.22 Å, -1.34 e"]}, "layers_of_cations_from_the_top": {"coordination": [5.8, 6.2, 6.4, 6.3, 5.8], "bond_A": [2.116, 2.132, 2.14, 2.136, 2.123], "bader_charge_e": [2.67, 2.68, 2.68, 2.68, 2.67]}, "spacings_between_them_A": [3.031, 2.981, 2.979, 3.038], "their_changes_from_the_crystal's_percent": [2.9, 1.2, 1.2, 3.2], "each_face's_anions_and_any_foreign_ones_inside": {"top": ["2 O on 3 cations at 2.14 Å, -1.32 e", "4 O on 4 cations at 2.26 Å, -1.35 e", "2 OH on 1 cation at 2.01 Å, -0.66 e", "1 OH on 2 cations at 2.16 Å, -0.68 e", "1 OH on 3 cations at 2.33 Å, -0.69 e"], "bottom": ["2 O on 3 cations at 2.14 Å, -1.32 e", "4 O on 4 cations at 2.25 Å, -1.35 e", "2 OH on 1 cation at 2.00 Å, -0.65 e", "2 OH on 3 cations at 2.34 Å, -0.69 e"]}, "cell_A": [[7.159, 0.0, 0.0], [3.58, 6.297, 0.0], [0.0, 0.0, 31.1]], "fractional_positions": {"H": "0.8559 0.2553 0.7753; 0.2647 0.3449 0.7741; 0.4034 0.6347 0.7534; 0.9614 0.6358 0.7506; 0.4920 0.0110 0.2454; 0.9925 0.0101 0.2452; 0.5618 0.3691 0.2247; 0.0637 0.3691 0.2247", "O": "0.7956 0.4014 0.7670; 0.2479 0.4586 0.7558; 0.8531 0.6938 0.7278; 0.4271 0.6635 0.7241; 0.9674 0.0713 0.7131; 0.4573 0.0890 0.7070; 0.0799 0.3245 0.6758; 0.6101 0.3137 0.6740; 0.1243 0.7296 0.6646; 0.6244 0.7261 0.6626; 0.2499 0.9722 0.6251; 0.7646 0.9652 0.6241; 0.3071 0.3890 0.6170; 0.7998 0.4017 0.6077; 0.4283 0.6300 0.5775; 0.9429 0.6262 0.5772; 0.4694 0.0479 0.5675; 0.9710 0.0472 0.5660; 0.6000 0.2842 0.5288; 0.1081 0.2832 0.5285; 0.6433 0.7115 0.5194; 0.1410 0.7153 0.5170; 0.7734 0.9454 0.4813; 0.2783 0.9446 0.4812; 0.8132 0.3672 0.4715; 0.3136 0.3665 0.4708; 0.4475 0.6031 0.4331; 0.9436 0.6034 0.4330; 0.9837 0.0293 0.4232; 0.4828 0.0310 0.4216; 0.1159 0.2619 0.3863; 0.6185 0.2618 0.3863; 0.1566 0.6820 0.3757; 0.6564 0.6818 0.3753; 0.2857 0.9215 0.3363; 0.7878 0.9214 0.3363; 0.3273 0.3416 0.3244; 0.8269 0.3424 0.3237; 0.9594 0.5784 0.2890; 0.4584 0.5784 0.2890; 0.5071 0.9811 0.2759; 0.0069 0.9814 0.2757; 0.6322 0.2296 0.2371; 0.1338 0.2296 0.2371", "Hf": "0.7793 0.4469 0.7038; 0.2965 0.4262 0.6913; 0.1186 0.7605 0.5979; 0.6272 0.7473 0.5974; 0.4611 0.0743 0.5020; 0.9637 0.0699 0.5004; 0.8040 0.3882 0.4063; 0.3057 0.3852 0.4057; 0.1504 0.6954 0.3116; 0.6511 0.6942 0.3113", "Zr": "0.7787 0.9557 0.6890; 0.2736 0.9570 0.6889; 0.6199 0.2642 0.5941; 0.1178 0.2667 0.5939; 0.4583 0.5813 0.4988; 0.9582 0.5810 0.4987; 0.2985 0.9000 0.4023; 0.7982 0.9003 0.4023; 0.1404 0.2155 0.3015; 0.6404 0.2155 0.3015"}}, "notes_on_the_results": {"doubts": ["The bare film that its change counts from is only metastable, 0.03 J/m² over one that has left the phase, in r²SCAN+rVV10.", "No barrier towards the lower film was calculated, so this one may only rest on a shoulder on the way there."]}, "run_times": ["a crystal's r²SCAN+rVV10 relaxation in VASP, with steps from PET-MAD, 5 runs (12 to 24 atoms): 246 to 776 s each on 16 vCPUs (AMD EPYC, Intel Xeon).", "a search of the faces with the learned potential PET-MAD, 5 runs (60 to 72 atoms): 301 to 1,645 s each on 16 vCPUs (AMD EPYC, Intel Xeon).", "a film's r²SCAN+rVV10 relaxation in VASP, with steps from PET-MAD, 13 runs (60 to 72 atoms): 713 to 2,329 s each on 16 vCPUs (AMD EPYC, Intel Xeon).", "relaxations with the learned potential PET-MAD, 5 runs (60 to 72 atoms): 65 to 177 s each on 8 vCPUs (AMD EPYC, Intel Xeon).", "a film's single points in VASP, in r²SCAN+rVV10, r²SCAN, PBEsol and the LDA, with Bader's charges by critic2, 2 runs (60 to 72 atoms): 989 to 1,857 s each on 16 vCPUs (AMD EPYC, Intel Xeon).", "a film's one-shot HSE06 single point in VASP, after one in r²SCAN+rVV10 (72 atoms): 1,176 s on 32 vCPUs (AMD EPYC).", "a crystal's single points in VASP, in r²SCAN+rVV10, r²SCAN, PBEsol and the LDA, with Bader's charges by critic2 (12 atoms): 261 s on 8 vCPUs (AMD EPYC).", "a crystal's one-shot HSE06 single point in VASP, after one in r²SCAN+rVV10, 3 runs (12 atoms): 203 to 313 s each on 8 vCPUs (AMD EPYC).", "a crystal's single points in VASP, in r²SCAN+rVV10, r²SCAN, PBEsol and the LDA, with Bader's charges by critic2, 2 runs (12 atoms): 192 to 322 s each on 16 vCPUs (AMD EPYC).", "a film's one-shot HSE06 single point in VASP, after one in r²SCAN+rVV10 (60 atoms): 1,426 s on 16 vCPUs (AMD EPYC).", "a molecule's r²SCAN+rVV10 relaxation in VASP, and its single points in the other functionals (3 atoms): 457 s on 16 vCPUs (AMD EPYC)."]}